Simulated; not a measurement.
{"formula": "Zr3GaC", "space_group": "Cmcm", "property": "relaxed structure and formation energy", "method": {"name": "r²SCAN", "program": "dft", "known_error": "On alloys and other crystals with few anions or none in our tests, it missed measured formation enthalpies by 0.05 eV per atom and volumes by 1.5% on average. Its competing phases and elements may have used one too. Put on one zero, their energies agreed within 0.13 meV per atom in nine of ten, but about one magnetic run in fifty ended in another state."}, "notes": ["A learned potential took the relaxation's first steps, and DFT finished it. No distortion of lower symmetry was looked for, except any that an order of spins or orbitals brings, so the crystal may be unstable against one.", "The hull is built from a list of measured and predicted phases of these elements, in the same method. Most of those were relaxed by a learned potential and then loosely by DFT, which in a few left the potential's cell as it was.", "In our tests the cohesive energies of 22 transition metals missed by 0.4 eV per atom on average, and a compound carries its elements' errors in proportion.", "The states at the Fermi level are averaged over about 0.1 eV.", "A label such as Zr1 counts that element's sites, in the structure's order.", "The formation energy is relative to ω-Zr (lower in r²SCAN than its usual form), α-Ga and graphite.", "Our list of phases has no other structure of this formula, so none was compared."], "structure": {"cell": {"a": 3.424, "b": 11.528, "c": 9.026}, "sites": [["Zr", "4c", 0, 0.0501, 0.25], ["Zr", "8f", 0, 0.3718, 0.0472], ["Ga", "4c", 0, 0.7479, 0.25], ["C", "4a", 0, 0, 0]], "relaxed_in": "r²SCAN", "before_relaxation": {"source": "a calculated one from the Alexandria database", "space_group": "Cmcm", "cell": {"a": 3.422, "b": 11.609, "c": 9.073}, "sites": [["Zr", "4c", 0, 0.0494, 0.25], ["Zr", "8f", 0, 0.3721, 0.0471], ["Ga", "4c", 0, 0.747, 0.25], ["C", "4a", 0, 0, 0]]}}, "values": {"formation_energy_eV_per_atom": -0.78, "energy_above_hull_meV_per_atom": 0, "cohesive_energy_eV_per_atom": 6.29, "band_gap_eV": 0.0, "states_at_fermi_level_per_eV_per_atom": 0.63, "unenhanced_sommerfeld_coefficient_mJ_per_K2_per_mol_of_atoms": 1.49, "density_g_per_cm3": 6.63, "volume_Å3_per_atom": 17.82, "magnetic_order": "none", "dimensions_of_bonding": 3, "is_polar": false, "nearest_neighbours_Å": {"Zr–C": 2.3, "Zr–Ga": 2.85}, "neighbours": {"Zr1": "2 C at 2.33 Å (151° apart), 3 Ga (2 at 2.85 and 1 at 3.48 Å) and 10 Zr (4 at 3.24, 4 at 3.31 and 2 at 3.42 Å)", "Zr2": "2 C at 2.30 Å (96° apart), 3 Ga (2 at 2.88 and 1 at 3.02 Å) and 10 Zr at 3.08 to 3.66 Å", "Ga": "9 Zr (8 at 2.85 to 3.02 and 1 at 3.48 Å) and 2 Ga at 3.42 Å", "C": "6 Zr (4 at 2.30 and 2 at 2.33 Å) [CZr₆ octahedron, angles 84 to 96°]"}, "lowest_mixture_of_other_formulas": [{"formula": "Zr10Ga6C", "space_group": "P-31m", "share_of_atoms": 0.486, "formation_energy_eV_per_atom": -0.678, "structure_is_by_analogy": true}, {"formula": "Zr3C2", "space_group": "Fddd", "share_of_atoms": 0.429, "formation_energy_eV_per_atom": -0.885, "structure_is_from": "OQMD"}, {"formula": "Zr2Ga", "space_group": "I4/mcm", "share_of_atoms": 0.086, "formation_energy_eV_per_atom": -0.53, "structure_is_from": "the Materials Project"}], "energy_above_that_mixture_meV_per_atom": -27}, "notes_on_the_results": {"notes": ["The relaxed crystal is itself among the listed phases, one from Alexandria.", "No lower state came from starting with parallel or opposed spins."]}, "run_times": {"relaxation_and_ground_state": ["The learned potential PET-MAD, first guess at the structure, which DFT may not use (10 atoms): 11 s on 4 vCPUs (AMD EPYC).", "r²SCAN single point, 12 runs: from 9 s (10 atoms, 192 k-points, light settings) to 53 s (20 atoms, 96 k-points, spin-polarised, light settings) on 4 vCPUs, summing to 4.8 min.", "r²SCAN relaxation (10 atoms, 288 k-points, 6 steps): 4 s on one H100 GPU.", "r²SCAN single point with band energies (10 atoms, 288 k-points, bands at 242 k-points): 20 s on 4 vCPUs (AMD EPYC 9R45).", "Together these used 21 vCPU-minutes and 4 s of an H100."]}}